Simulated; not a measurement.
{"formula": "Ba2GaSi", "space_group": "Amm2", "property": "magnetic moments under pressure", "method": {"name": "r²SCAN, from cells of slightly less and more volume with the shape and atoms relaxed, at 0 K", "program": "dft", "known_error": "In our tests of r²SCAN on three strongly magnetic metals, the net moment's fall with pressure was within 12% of the measured one in two of them, but three times too small in YFe₂, and in 29 crystals whose d ln m/d ln V was 1 or more, another meta-GGA found no magnetic order in half, and typically differed by a factor of two in the rest."}, "caution": "Some of these results are doubtful; see the notes after them.", "structure": {"cell": {"a": 4.296, "b": 4.998, "c": 12.56}, "sites": [["Ba", "2a", 0, 0, 0], ["Ba", "2b", 0.5, 0, 0.2791], ["Ga", "2a", 0, 0, 0.6961], ["Si", "2b", 0.5, 0, 0.5808]], "relaxed_in": "r²SCAN", "starting_structure": "a calculated one from the Open Quantum Materials Database"}, "values": {"log_moment_slope_with_log_volume": null, "hydrostatic_bulk_modulus_GPa": 27.6}, "ground_state": {"method": "r²SCAN", "program": "dft", "energy_above_hull_meV_per_atom": 21, "magnetic_order": "ferromagnetic", "kind_of_order_is_decided_in_this_method": false}, "notes_on_the_results": {"notes": ["With 2% less and more volume (steps of 0.02 in ln V), and the shape and atoms relaxed, in the same magnetic order, the pressure changes by +0.58 and −0.52 GPa, which is a bulk modulus of 27.6 GPa. Each 1% of volume changes a by 0.26%, b by 0.20% and c by 0.54%.", "The integral of the spin density's size, which is 0.15 μB per atom, changes by +1.00% when squeezed and by −1.81% when stretched. Those make no single slope, as where the spin state changes. The squeezed side alone gives a d ln m/d ln V of −0.50 and the stretched side −0.90, and neither counts as a result.", "The remaining notes are on the crystal's structure and ground state.", "The magnetic order is undecided, since a rougher run with opposed spins, which are slight within the atomic spheres, ended near or below parallel spins and wasn't followed up. DFT often gives a metal weak moments that the real one lacks, so this one's may not be real."]}, "run_times": {"this_property": ["r²SCAN relaxation in a fixed cell, 8 runs (4 atoms, 1,600 k-points, spin-polarised): from 18 s (1 step) to 58 s (3 steps) on 16 vCPUs (AMD EPYC), summing to 4.9 min."]}}